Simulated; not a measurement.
{"formula": "NiTiF6", "space_group": "Fm-3m", "property": "band gap and magnetic moments under pressure", "method": {"name": "r²SCAN+U (U = 2.4 eV on Ni and 1.4 eV on Ti), from cells of slightly less and more volume with the shape and atoms relaxed, at 0 K", "program": "dft", "known_error": "In our tests of r²SCAN on nine mostly stiff crystals without moments, the gap's dE/d ln V was on average 1.0 eV from the measured one and its dE/dP 7 meV per GPa, though a soft crystal's error per GPa can be many times that, and those tests say nothing of a magnet's slopes."}, "notes": ["The remaining notes are on the crystal's structure and ground state.", "In our tests on five chlorides and bromides, the gap in r²SCAN with a U was up to 1.5 eV too narrow. We have tested no fluoride, whose gap may be several eV too narrow.", "r²SCAN+U can choose the wrong magnetic order, or give one to a crystal that really has none."], "caution": "Some of these results are doubtful; see the notes after them.", "structure": {"cell": {"a": 7.72}, "sites": [["Ni", "4a", 0, 0, 0], ["Ti", "4b", 0.5, 0.5, 0.5], ["F", "24e", 0.2578, 0, 0]], "relaxed_in": "r²SCAN+U (U = 2.4 eV on Ni and 1.4 eV on Ti)", "starting_structure": "a calculated one from the Alexandria database"}, "values": {"gap_slope_with_pressure_meV_per_GPa": -26.9, "gap_slope_with_log_volume_eV": 2.65, "least_direct_gap_slope_with_log_volume_eV": 2.65, "log_moment_slope_with_log_volume": 0.0, "hydrostatic_bulk_modulus_GPa": 98.3}, "ground_state": {"method": "r²SCAN+U", "program": "dft", "energy_above_hull_meV_per_atom": 11, "band_gap_eV": 4.19, "magnetic_order": "antiferromagnetic"}, "notes_on_the_results": {"notes": ["With 2% less and more volume (steps of 0.02 in ln V), and the shape and atoms relaxed, in the same magnetic order, the pressure changes by +2.06 and −1.87 GPa, which is a bulk modulus of 98.3 GPa.", "The r²SCAN+U gap changes by −52 meV when squeezed and by +54 meV when stretched, so dE/d ln V is 2.65 eV and dE/dP is −26.9 meV per GPa.", "The gap stays direct, so the least direct gap has nearly the same slope.", "The integral of the spin density's size, which is 0.25 μB per atom, changes by 0.00% when squeezed and by 0.00% when stretched, so d ln m/d ln V is 0.00.", "A small strain leads to a lower energy, so the structure may be unstable, and these results are for it with its symmetry kept.", "The remaining notes are on the crystal's structure and ground state.", "The crystal lies 11 meV per atom above another structure of this formula, one from our own calculations in space group R-3."]}, "run_times": {"this_property": ["r²SCAN+U relaxation in a fixed cell, 5 runs (16 atoms, 196 k-points, spin-polarised): from 11 s (1 step) to 14 s (3 steps) on 16 vCPUs (AMD EPYC), summing to 60 s.", "r²SCAN+U single point with band energies, 3 runs (16 atoms, 196 k-points, bands at 27 k-points, spin-polarised): 9 to 11 s each on 16 vCPUs (AMD EPYC), summing to 30 s.", "Together these used 24 vCPU-minutes."]}}